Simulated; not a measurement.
{"material": "amorphous Hf₅₀Si₂₉La₂₁ oxide", "nominal_atomic_percent": {"Hf": 17.27, "La": 7.25, "O": 65.46, "Si": 10.02}, "how_its_cells_were_made": "The learned potential PET-MAD-S 1.6 cooled 6 melts of about 100 atoms (starting temperature 4100 to 4500 K) at 89 to 99 K/ps, with its pressure corrected to DFT's, to 45% of their starting temperature, and then to 300 K in a few ps. VASP, in r²SCAN+rVV10 without spin, then relaxed each glass's atoms and volume at 0 K. Springs kept the hot anions from pairing. So fast a quench leaves more disorder than a real glass has, and the composition may really crystallise or unmix.", "cell": "Number 1 of 6. One cell's values scatter about the glass's.", "atoms_in_the_cell": {"Hf": 17, "La": 8, "O": 66, "Si": 10}, "structure": {"method": "A learned potential's quench, last relaxed in r²SCAN+rVV10 by our DFT code.", "cubic_cell_side_angstrom": 11.169, "positions_angstrom": {"Hf": [[10.22, 10.29, 7.75], [6.04, 5.59, 1.05], [8.71, 5.25, 10.22], [1.2, 8.77, 5.29], [10.34, 0.74, 4.97], [6.76, 0.88, 6.37], [4.31, 10.56, 3.62], [2.31, 6.09, 6.92], [4.44, 0.68, 9.09], [6.65, 8.12, 3.38], [2.14, 2.05, 2.84], [0.32, 7.01, 10.17], [10.25, 6.41, 6.99], [5.02, 2.59, 0.97], [3.46, 7.32, 3.28], [1.8, 9.54, 1.59], [9.07, 6.69, 1.86]], "La": [[4.7, 4.33, 4.44], [5.75, 4.98, 8.34], [0.4, 4.71, 4.14], [10.21, 3.16, 7.95], [7.68, 1.28, 10.32], [0.99, 3.69, 0.21], [4.66, 8.76, 6.79], [6.05, 8.45, 10.29]], "O": [[6.42, 5.58, 5.85], [8.76, 8.61, 2.8], [2.22, 11.16, 2.56], [8.04, 5.1, 1.05], [6.93, 7.52, 1.34], [10.17, 10.87, 3.26], [0.67, 6.97, 8.25], [3.62, 1.32, 4.32], [5.43, 10.9, 5.52], [0.5, 4.82, 6.85], [8.2, 1.23, 4.78], [8.13, 10.42, 6.87], [2.51, 3.72, 3.85], [7.8, 6.35, 3.59], [6.86, 6.14, 10.03], [2.98, 6.24, 4.93], [5.3, 2.55, 6.14], [5.33, 1.3, 10.64], [5.51, 4.0, 2.3], [11.03, 8.9, 1.62], [1.14, 1.32, 4.91], [0.55, 10.9, 11.06], [4.06, 6.44, 7.87], [6.79, 8.31, 7.93], [10.08, 2.87, 5.01], [10.1, 0.98, 6.98], [4.78, 0.61, 2.02], [3.01, 1.38, 6.92], [0.45, 2.81, 2.3], [4.35, 2.79, 8.58], [10.58, 8.9, 9.78], [3.02, 2.71, 1.17], [4.49, 6.79, 0.02], [3.3, 4.16, 6.62], [9.6, 6.96, 11.1], [6.37, 10.17, 2.92], [7.27, 8.38, 5.34], [6.55, 10.34, 0.29], [2.41, 8.14, 6.69], [6.38, 0.83, 8.28], [0.86, 10.85, 8.42], [9.24, 10.38, 0.79], [8.63, 3.29, 9.78], [2.71, 0.71, 10.07], [1.72, 8.51, 3.4], [3.74, 9.05, 2.02], [5.51, 4.07, 10.89], [10.79, 5.02, 10.08], [7.02, 1.47, 1.45], [0.48, 2.06, 9.67], [0.3, 7.03, 5.42], [1.98, 8.04, 0.01], [2.68, 6.18, 1.81], [7.61, 3.87, 4.3], [7.99, 2.82, 6.73], [10.98, 10.08, 5.81], [5.26, 6.48, 2.95], [9.38, 8.31, 7.19], [10.66, 5.73, 2.35], [4.58, 9.86, 8.87], [9.22, 5.47, 5.52], [9.49, 11.1, 9.54], [8.96, 5.52, 8.21], [2.05, 5.69, 10.49], [2.75, 10.35, 5.31], [4.75, 8.61, 4.31]], "Si": [[10.26, 10.19, 10.69], [2.9, 6.67, 0.28], [1.17, 0.59, 9.72], [3.95, 2.76, 7.03], [9.77, 9.73, 2.22], [7.84, 8.79, 6.79], [2.58, 0.79, 5.46], [8.46, 2.81, 5.18], [6.29, 0.02, 1.63], [7.73, 5.42, 4.91]]}}, "density": {"method": "The volume that VASP's r²SCAN+rVV10 gave after the learned potential's quench.", "known_error": "It was 4% from the measured density (root mean square) in 45 oxide glasses and dense films.", "g_per_cm3": 6.53}, "thermal_conductivity": {"method": "Calculated by the harmonic theory of Allen and Feldman, in r²SCAN+rVV10 without spin, by our plane-wave PAW DFT code. That relaxed the cell's atoms again at its volume, to 0.003 eV/Å, and found its force constants by perturbation theory, at 500 eV and Γ. They were interpolated to 4×4×4 wavevectors, with the long-ranged forces of the Born charges. A mode's diffusivity sums its couplings to the others by the heat flux, and we gave that sum's delta function a Gaussian's standard deviation of 1.1 meV, which is four spacings of the lower half of the modes. The modes have Bose–Einstein statistics, and the structure is frozen at every temperature. Anharmonicity, the long free paths of sound waves, any electrons' heat and a film's interfaces are left out.", "known_error": "It usually reads low, and it failed its check on films. For about 55 bulk oxide glasses at room temperature, it gave a median 0.8 of the measured value, and 0.65 to 1.1 for eight in ten. About a quarter of those were measured as diffusivities, which we multiplied by our own heat capacities. For 19 oxide and nitride films the median was 0.8 too, but that range was 0.5 to 1.6, and it predicted the changes between one laboratory's films no better than assuming none. In–Zn and In–Ga–Zn oxides read 0.45 to 0.75, and no oxide of Hf or Zr could be checked. Other temperatures are nearly unchecked, and the cold values can be much lower still, as Si₃N₄'s was at 100 K.", "cautions": ["Some of these results are doubtful; see the notes after them."], "at_300_k_w_per_m_k": 0.633, "along_x_y_and_z_at_300_k_w_per_m_k": [0.596, 0.674, 0.628], "by_temperature_w_per_m_k": {"100 K": 0.336, "150 K": 0.447, "200 K": 0.53, "250 K": 0.589, "300 K": 0.633, "400 K": 0.689, "500 K": 0.721, "600 K": 0.741}, "notes_on_the_results": {"cautions": ["In this cell, some interpolated modes away from Γ are imaginary, and are left out."]}}, "dielectric_response": {"method": "Perturbation theory in r²SCAN+rVV10 by our DFT code, on a shifted 2×2×2 mesh, with the ions' part from the harmonic modes at Γ. One soft mode can dominate that part in a cell.", "known_error": "These weren't themselves checked against measurements. In 356 oxide cells both constants were a median 2% above those of a method in VASP, whose static constant erred by about 25% against measured oxides. That one was 1.6 to 1.8 times too high for five of nine films with much La or Zr, and only 0.4 to 0.6 of the four highest measured constants, those of Nb₂O₅, SrTa₂O₆, LaLuO₃ and a bismuth borate.", "electronic_dielectric_constant": 3.61, "static_dielectric_constant": 15.8, "mean_born_charges_e": {"Hf": 4.77, "La": 4.16, "O": -2.23, "Si": 3.29}}, "run_times": ["r²SCAN+rVV10 relaxation, perturbation theory with a field and Allen–Feldman sums in our DFT code (101 atoms): 712 s on 16 vCPUs (AMD EPYC)."]}